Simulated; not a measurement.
{"formula": "SrPd2F11", "space_group": "I4/mcm", "property": "magnetic ground state among collinear orders", "method": {"name": "r²SCAN", "program": "dft", "known_error": "On oxides and halides that come out as metals without a U in our tests, it told rightly whether a magnet has a net moment or is an antiferromagnet in 25 of 44, and gave moments to 32 of 38 that have no magnetic order. Its competing phases and elements may have used one too. Put on one zero, their energies agreed within 0.13 meV per atom in nine of ten, but about one magnetic run in fifty ended in another state."}, "notes": ["The moments are spins alone, and a site's is that within a sphere whose radius is about 0.4 of its atom's shortest bond.", "A label such as F1 counts that element's sites, in the structure's order.", "Without a U, r²SCAN can turn an insulating oxide or halide with moments into a metal.", "r²SCAN can give a metal moments that are too large, or that the real one lacks, and can choose the wrong order."], "caution": "Some of these results are doubtful; see the notes after them.", "values": {"magnetic_order": "ferromagnetic", "kind_of_order_is_decided_in_this_method": false, "net_moment_μB_per_formula_unit": 1.0, "magnetisation_T": 0.055, "site_moments_μB": {"Pd": 0.18, "F1": 0.06, "F2": 0.08, "F3": 0.04}, "spin_polarisation_at_fermi_level_percent": -96, "whole_band_gap_of_the_insulating_spin_eV": 1.87, "list_of_orders": [{"order": "parallel spins", "energy_meV_per_magnetic_atom": 0}, {"order": "spins opposed in all of the Pd–Pd pairs at 5.80 Å", "energy_meV_per_magnetic_atom": 1.5}, {"order": "no moments", "energy_meV_per_magnetic_atom": 18.2}]}, "structure": {"cell": {"a": 8.934, "c": 10.621}, "sites": [["Sr", "4a", 0, 0, 0.25], ["Pd", "8h", 0.158, 0.658, 0], ["F", "4d", 0, 0.5, 0], ["F", "8h", 0.3025, 0.8025, 0], ["F", "32m", 0.0544, 0.2336, 0.3738]], "relaxed_in": "r²SCAN", "starting_structure": "a calculated one from the Alexandria database"}, "ground_state": {"method": "r²SCAN", "program": "dft", "energy_above_hull_meV_per_atom": 32}, "notes_on_the_results": {"notes": ["By their coarse meshes of k-points, the list's energies can be several meV off.", "The polarisation is averaged over about 0.1 eV, and is negative since it favours the minority spin.", "The magnetic order is undecided, since the lowest states are too close to rank with confidence. One of them has opposed spins and no net moment, and the values are for another. The pairs that F bridges at over 140° are Pd–F–Pd at 3.99 Å (180°).", "This is the lowest state found from eight collinear starts. The list's distances and energies, per Pd, are from rougher runs with fewer k-points, on the structure relaxed from parallel spins. With the full k-points, and relaxed only where that promised a gain, the best other state lies 1.5 meV per Pd higher.", "The ground state's Fermi level lies about 0.1 eV below a gap of about 1.6 eV, with 2 holes between them for every 28 atoms. It is a half-metal, with its gap in the majority spin."]}}